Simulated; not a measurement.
{"formula": "CeNiBiH2", "space_group": "P6_3/mmc", "property": "magnetic ground state among collinear orders", "method": {"name": "r²SCAN", "program": "dft", "known_error": "On compounds of Ce, Yb and the actinides in our tests, it told rightly whether a magnet has a net moment or is an antiferromagnet in 29 of 41, and gave moments to 30 of 43 that have no magnetic order. Its competing phases and elements may have used any of our builds. Put on one zero, their energies agreed within 0.13 meV per atom in nine of ten, but about one magnetic run in fifty ended in another state."}, "notes": ["The moments are spins alone, and a site's is that within a sphere whose radius is about 0.4 of its atom's shortest bond.", "The values with spin–orbit coupling rest on a further run, with no atom moved and the spins started along c. All the others leave it out. A small change in Ce's spin doesn't show that the coupling matters little.", "r²SCAN leaves the 4f electron of trivalent Ce at the Fermi level, which can make an insulator a metal. A partly filled 4f shell has several states in r²SCAN, and a calculation can end in one that is up to 0.1 eV per atom above the lowest.", "r²SCAN can give a metal moments that are too large, or that the real one lacks, and can choose the wrong order.", "The moment on Ce is the spin alone, without the orbital moment, which opposes the spin and is usually larger."], "caution": "Some of these results are doubtful; see the notes after them.", "structure": {"cell": {"a": 4.46, "c": 8.747}, "sites": [["Ce", "2a", 0, 0, 0], ["Ni", "2c", "1/3", "2/3", 0.25], ["Bi", "2d", "1/3", "2/3", 0.75], ["H", "4f", "1/3", "2/3", 0.0697]], "relaxed_in": "r²SCAN", "starting_structure": "a calculated one, made by putting other elements into a structure from the Materials Project or the Crystallography Open Database and relaxing it with the learned potential PET-OMat"}, "values": {"magnetic_order": "antiferromagnetic", "kind_of_order_is_decided_in_this_method": false, "net_moment_μB_per_formula_unit": 0.0, "site_moments_μB": {"Ce": [1.0, -1.0]}, "with_spin_orbit": {"sizes_of_spin_moments_μB": {"Ce": 0.97}}, "without_it_on_the_same_k_points": {"sizes_of_spin_moments_μB": {"Ce": 1.0}}, "list_of_orders": [{"order": "the ground state's order (spins opposed in none of the Ce–Ce pairs at 4.39 Å and 2/3 at 4.45 Å)", "energy_meV_per_magnetic_atom": -162}, {"order": "spins opposed in half of the Ce–Ce pairs at 4.39 Å and 2/3 at 4.45 Å", "energy_meV_per_magnetic_atom": -153}, {"order": "spins opposed in all of the Ce–Ce pairs at 4.39 Å and 2/3 at 4.45 Å", "energy_meV_per_magnetic_atom": -151}, {"order": "spins opposed in half of the Ce–Ce pairs at 4.39 Å and none at 4.45 Å", "energy_meV_per_magnetic_atom": 0.0}, {"order": "parallel spins", "energy_meV_per_magnetic_atom": 0}]}, "ground_state": {"method": "r²SCAN", "program": "dft", "energy_above_hull_meV_per_atom": 11}, "notes_on_the_results": {"notes": ["By their coarse meshes of k-points, the list's energies can be several meV off.", "The magnetic order is undecided, since the states that were compared may fill their orbitals differently. The values are for the one that ends lowest. Spins are parallel out to 4.37 Å, and opposed in 2/3 of the Ce–Ce pairs at 4.46 Å and in 2/3 at 6.25 Å. The spins form alternating (100) layers, 3.9 Å apart.", "This is the lowest state found from seven collinear starts. The list's distances and energies, per Ce, are from rougher runs with fewer k-points, on the structure relaxed from parallel spins. With the two compared states relaxed and with the full k-points, this state lies 164 meV per Ce below parallel spins. The list leaves out further states, from +0.6 up.", "In our runs on such 4f spins, the parallel order and the best opposed one mostly lie within a few meV, so a difference this large probably comes from another filling of the 4f orbitals. So the order is in doubt.", "Spin–orbit coupling takes the ground state's density of states at the Fermi level from 0.17 to 0.13 per eV per atom."]}}